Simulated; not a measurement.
{"formula": "Li4MnGeO6", "space_group": "C2", "property": "band gap", "method": {"name": "HSE06, without phonons or spin–orbit coupling", "program": "dft", "known_error": "In our tests on 44 magnetic insulators of 3d metals, HSE06 missed the measured gap, mostly an edge of absorption, by 0.7 eV on average, and was usually too wide."}, "notes": ["Whether the gap is direct is judged in the zone of the magnetic cell, which is twice as large as the crystal's primitive cell and folds its bands.", "Excitations within a partly filled d shell can absorb light far below this gap.", "The remaining notes are on the crystal's structure and ground state.", "r²SCAN+U can choose the wrong magnetic order, or give one to a crystal that really has none."], "values": {"band_gap_eV": 4.33, "gap_type": "indirect", "least_direct_gap_eV": 4.5, "sizes_of_the_largest_moments_within_atomic_spheres_μB": {"Mn": 2.64}}, "structure": {"cell": {"a": 4.937, "b": 8.535, "c": 5.023, "beta": 109.43}, "sites": [["Li", "2a", 0, 0, 0], ["Li", "2a", 0, 0.3214, 0], ["Li", "2a", 0, 0.6545, 0], ["Li", "2b", 0, 0.1597, 0.5], ["Mn", "2b", 0, 0.4922, 0.5], ["Ge", "2b", 0, 0.8266, 0.5], ["O", "4c", 0.216, 0.6605, 0.726], ["O", "4c", 0.2441, 0.839, 0.2776], ["O", "4c", 0.2459, 0.4797, 0.277]], "relaxed_in": "r²SCAN+U (U = 1.7 eV on Mn)", "starting_structure": "a calculated one from the Open Quantum Materials Database"}, "ground_state": {"method": "r²SCAN+U", "program": "dft", "energy_above_hull_meV_per_atom": 1, "band_gap_eV": 3.12, "magnetic_order": "antiferromagnetic"}, "run_times": {"this_property": ["HSE06 single point with band energies (24 atoms, 32 k-points, bands at 4 k-points, spin-polarised): 63 s on 16 vCPUs (Intel Xeon)."]}}